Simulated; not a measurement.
{"material": "amorphous Sr₀.₉Nb₀.₁O₁.₁₅ on GaP", "family": "amorphous insulators on silicon, germanium and other cubic channels", "design": {"channel": "GaP", "host": "Sr", "guest": "Nb", "share": 0.1, "nitrogen": 0}, "what": "one periodic stack of amorphous Sr₀.₉Nb₀.₁O₁.₁₅ and GaP(001), with two interfaces", "formula": "Ga48Nb6Sr49O76P40", "method": "A stack is periodic, with two abrupt interfaces on GaP(001), and has no native oxide, interlayer, hydrogen or fixed charge. Both of the channel's faces end in Ga. The insulator has just enough extra anions to take the electrons of the faces' cut bonds. The insulator was melted and quenched between the faces by the learned potential PET-MAD, with every mass set to 25 u, under restraints that keep the channel whole, its back bonds free of anions, the anions apart and the film unpolarised. Then r²SCAN relaxed it for up to about eight steps at one k-point, with the channel's inner planes held, and lined up the two sides by the potentials at their atoms. The insulator's edges are medians over 6 cells of the glass alone, which PET-MAD quenched and r²SCAN relaxed. They are from PBE0 with 1/ε∞ of exact exchange, in one snapshot of PET-MAD's zero-point and 300 K vibrations. The channel's edges are HSE06's at r²SCAN's lattice, with the valence edge raised as spin–orbit coupling raises r²SCAN's. The code is our DFT code, but for the channel's lattice and spin–orbit shift and the glass's ε∞, which are VASP's.", "check_against_measurements": {"summary": "This method failed its check, against internal photoemission from one group on 12 channels and photoemission from seven groups on silicon. Between channels, a change in the insulator's conduction edge over the channel's valence edge was 0.68 eV off (root mean square), where 0.5 was allowed and predicting no change gives 0.70. A change of insulator was 0.69 eV off for electrons, against 0.64, and 0.87 for holes, against 0.92. Without silica, both were about twice as far off as predicting no change. Against internal photoemission, the conduction edges of insulators other than silica lay 0.5 eV too low on silicon, on average, and 0.5 eV too high on germanium. Barriers for holes were 0.7 eV too high on average, and Al₂O₃'s and HfO₂'s on silicon 0.9 to 2.3 eV too high. Nine of the alloy channels weren't compared, SiGe among them. The channel's gap, which the barrier for electrons subtracts, is unchecked, as are the density, the permittivity and the bonds.", "properties": {}}, "caveats": ["The potential feels no long-range field, and it sets where the ions near the interface end up, and so the interface's dipole. Melting eight pairs again in r²SCAN moved their mean barriers by up to 0.7 eV, and the standard errors leave that out.", "A stack has a gap if r²SCAN gives it over 0.3 eV at its one k-point. The others are averaged in, and the mean is unsound if they are the majority.", "By our own rule, a cell is partly crystallised if its cations' strongest Bragg peak is over half a perfect crystal's. Glassy ones have 0.15 to 0.4 of it, and some lie between.", "The hybrid's gaps of these glasses can miss those of real films by about 2 eV either way. Silica's is 9.9 eV against a measured 8.9 (Afanas'ev and Stesmans, 2000)."], "this_stack": {"electron_barrier_ev": 0.76, "hole_barrier_ev": 1.407, "r2scan_gap_at_one_k_point_ev": 2.013}, "mean_of_all_stacks": {"electron_barrier_ev": 0.471, "hole_barrier_ev": 1.696, "percent_with_a_gap": 100.0}, "partly_crystallised": false, "strongest_bragg_peak_of_the_cations": 0.284, "mean_atom_of_the_channel_faces": {"bonds_to_insulator_anions": 1.938, "bonds_to_insulator_cations": 0.0, "bonds_along_the_face": 0.0, "share_with_under_four_bonds": 0.062}, "largest_force_left_ev_angstrom": 0.254, "quench_ps": 13.8, "structure_from_learned_potential": {"lattice_angstrom": [[10.9, 0.0, 0.0], [0.0, 10.9, 0.0], [0.0, 0.0, 36.969]], "sites_fractional": [["Ga", 0.9833, 0.9865, 0.365], ["Ga", 0.2011, 0.2194, 0.3725], ["Ga", 0.9863, 0.4815, 0.364], ["Ga", 0.204, 0.705, 0.3733], ["Ga", 0.5411, 0.0394, 0.3687], ["Ga", 0.7663, 0.2629, 0.3666], ["Ga", 0.5475, 0.5377, 0.3738], ["Ga", 0.7654, 0.7691, 0.3652], ["P", 0.1234, 0.3645, 0.3309], ["P", 0.3714, 0.1296, 0.3367], ["P", 0.1242, 0.8628, 0.334], ["P", 0.3758, 0.6233, 0.337], ["P", 0.6289, 0.3863, 0.3338], ["P", 0.8732, 0.1241, 0.3298], ["P", 0.6267, 0.8854, 0.3316], ["P", 0.8757, 0.6264, 0.3303], ["Ga", 0.9987, 0.2473, 0.2934], ["Ga", 0.2527, 0.9976, 0.2969], ["Ga", 0.0012, 0.7487, 0.2941], ["Ga", 0.2555, 0.4986, 0.2965], ["Ga", 0.4977, 0.2554, 0.297], ["Ga", 0.7501, 0.0014, 0.2933], ["Ga", 0.4949, 0.7507, 0.2967], ["Ga", 0.7499, 0.5026, 0.2942], ["P", 0.125, 0.125, 0.258], ["P", 0.375, 0.375, 0.258], ["P", 0.125, 0.625, 0.258], ["P", 0.375, 0.875, 0.258], ["P", 0.625, 0.125, 0.258], ["P", 0.875, 0.375, 0.258], ["P", 0.625, 0.625, 0.258], ["P", 0.875, 0.875, 0.258], ["Ga", 0.0, 0.0, 0.2211], ["Ga", 0.25, 0.25, 0.2211], ["Ga", 0.0, 0.5, 0.2211], ["Ga", 0.25, 0.75, 0.2211], ["Ga", 0.5, 0.0, 0.2211], ["Ga", 0.75, 0.25, 0.2211], ["Ga", 0.5, 0.5, 0.2211], ["Ga", 0.75, 0.75, 0.2211], ["P", 0.125, 0.375, 0.1843], ["P", 0.375, 0.125, 0.1843], ["P", 0.125, 0.875, 0.1843], ["P", 0.375, 0.625, 0.1843], ["P", 0.625, 0.375, 0.1843], ["P", 0.875, 0.125, 0.1843], ["P", 0.625, 0.875, 0.1843], ["P", 0.875, 0.625, 0.1843], ["Ga", 0.0, 0.25, 0.1474], ["Ga", 0.25, 0.0, 0.1474], ["Ga", 0.0, 0.75, 0.1474], ["Ga", 0.25, 0.5, 0.1474], ["Ga", 0.5, 0.25, 0.1474], ["Ga", 0.75, 0.0, 0.1474], ["Ga", 0.5, 0.75, 0.1474], ["Ga", 0.75, 0.5, 0.1474], ["P", 0.125, 0.125, 0.1106], ["P", 0.375, 0.375, 0.1106], ["P", 0.125, 0.625, 0.1106], ["P", 0.375, 0.875, 0.1106], ["P", 0.625, 0.125, 0.1106], ["P", 0.875, 0.375, 0.1106], ["P", 0.625, 0.625, 0.1106], ["P", 0.875, 0.875, 0.1106], ["Ga", 0.993, 0.0027, 0.0745], ["Ga", 0.2511, 0.2501, 0.075], ["Ga", 0.0045, 0.4993, 0.0731], ["Ga", 0.255, 0.743, 0.0734], ["Ga", 0.5012, 0.9986, 0.0728], ["Ga", 0.7516, 0.2475, 0.0733], ["Ga", 0.5022, 0.5051, 0.0714], ["Ga", 0.7428, 0.7541, 0.0704], ["P", 0.1355, 0.3746, 0.0369], ["P", 0.3732, 0.1271, 0.0386], ["P", 0.1287, 0.8805, 0.0409], ["P", 0.3749, 0.6258, 0.0313], ["P", 0.6371, 0.3797, 0.0356], ["P", 0.863, 0.1138, 0.0347], ["P", 0.6104, 0.8792, 0.0294], ["P", 0.877, 0.6211, 0.0334], ["Ga", 0.0119, 0.2343, 0.0073], ["Ga", 0.2393, 0.0121, 0.0021], ["Ga", 0.003, 0.7649, 0.0062], ["Ga", 0.2788, 0.4667, 0.9957], ["Ga", 0.4997, 0.2533, 0.0045], ["Ga", 0.7049, 0.0284, 0.9906], ["Ga", 0.4491, 0.788, 0.9901], ["Ga", 0.7917, 0.4632, 0.9954], ["Nb", 0.3252, 0.4155, 0.8314], ["O", 0.6647, 0.7735, 0.6429], ["Sr", 0.9773, 0.3789, 0.774], ["O", 0.4031, 0.99, 0.876], ["Sr", 0.1587, 0.809, 0.5199], ["O", 0.8729, 0.5925, 0.7939], ["O", 0.1843, 0.4314, 0.8035], ["O", 0.1868, 0.9966, 0.4804], ["O", 0.5816, 0.2189, 0.6136], ["O", 0.2706, 0.7506, 0.4167], ["O", 0.5169, 0.6491, 0.5966], ["Sr", 0.624, 0.3302, 0.838], ["O", 0.1331, 0.1612, 0.5993], ["Sr", 0.5958, 0.234, 0.6798], ["O", 0.9488, 0.9496, 0.7157], ["O", 0.039, 0.9684, 0.5566], ["O", 0.3251, 0.5927, 0.4967], ["Sr", 0.8649, 0.8364, 0.6598], ["Sr", 0.4961, 0.7497, 0.4293], ["Sr", 0.8273, 0.7062, 0.9261], ["O", 0.4009, 0.357, 0.9755], ["Sr", 0.5379, 0.2891, 0.5515], ["O", 0.4262, 0.9752, 0.6524], ["O", 0.7172, 0.6399, 0.5537], ["Sr", 0.7305, 0.0612, 0.7686], ["O", 0.2732, 0.6244, 0.6492], ["Nb", 0.6904, 0.6502, 0.607], ["O", 0.0012, 0.8016, 0.9596], ["O", 0.5388, 0.1503, 0.7391], ["O", 0.3731, 0.1498, 0.5546], ["O", 0.2236, 0.0165, 0.8208], ["O", 0.7348, 0.8073, 0.8739], ["O", 0.886, 0.3661, 0.3893], ["O", 0.5899, 0.1501, 0.9741], ["O", 0.4115, 0.2844, 0.8107], ["O", 0.8968, 0.1823, 0.7391], ["O", 0.1215, 0.1235, 0.9828], ["O", 0.9103, 0.4615, 0.4729], ["O", 0.2455, 0.288, 0.4159], ["Sr", 0.4716, 0.266, 0.4263], ["O", 0.0633, 0.407, 0.7138], ["O", 0.6957, 0.4994, 0.6319], ["O", 0.3614, 0.3075, 0.6718], ["Sr", 0.1784, 0.717, 0.9255], ["Sr", 0.4603, 0.061, 0.8116], ["O", 0.0365, 0.1018, 0.6653], ["O", 0.2716, 0.3662, 0.8775], ["O", 0.2403, 0.7818, 0.8594], ["O", 0.9088, 0.3432, 0.9797], ["Sr", 0.7539, 0.3058, 0.4839], ["O", 0.6249, 0.9131, 0.5603], ["Sr", 0.2625, 0.5152, 0.4361], ["Sr", 0.3193, 0.7898, 0.7943], ["Sr", 0.8905, 0.6415, 0.4418], ["O", 0.8695, 0.8915, 0.7978], ["O", 0.985, 0.4352, 0.6237], ["O", 0.8198, 0.2619, 0.6722], ["O", 0.4753, 0.4926, 0.4166], ["Sr", 0.1603, 0.9197, 0.6947], ["O", 0.8684, 0.0292, 0.6127], ["Sr", 0.1783, 0.1491, 0.5313], ["Sr", 0.0902, 0.2325, 0.8578], ["O", 0.3588, 0.4382, 0.565], ["Sr", 0.4827, 0.9526, 0.7164], ["Sr", 0.8457, 0.0235, 0.8527], ["Nb", 0.0386, 0.0185, 0.6054], ["Nb", 0.2469, 0.4931, 0.5307], ["O", 0.2759, 0.032, 0.7382], ["O", 0.873, 0.1381, 0.4621], ["O", 0.5777, 0.8412, 0.4784], ["Sr", 0.8965, 0.5197, 0.5381], ["Sr", 0.2699, 0.9758, 0.423], ["O", 0.3266, 0.8998, 0.9736], ["Sr", 0.1804, 0.5897, 0.708], ["Sr", 0.0716, 0.6379, 0.6179], ["O", 0.0891, 0.5833, 0.3934], ["O", 0.5619, 0.1916, 0.4798], ["O", 0.6468, 0.1628, 0.3904], ["Sr", 0.8781, 0.4819, 0.6779], ["O", 0.1203, 0.5887, 0.55], ["O", 0.3416, 0.8294, 0.5508], ["O", 0.5113, 0.7304, 0.9473], ["Sr", 0.6343, 0.9916, 0.6191], ["Sr", 0.9854, 0.9608, 0.4552], ["O", 0.4848, 0.98, 0.4117], ["O", 0.7308, 0.0329, 0.6875], ["Sr", 0.9432, 0.7454, 0.7495], ["Nb", 0.2262, 0.9575, 0.8676], ["Sr", 0.4279, 0.4826, 0.6306], ["O", 0.7637, 0.997, 0.945], ["O", 0.877, 0.8749, 0.3924], ["Sr", 0.3611, 0.1509, 0.6194], ["O", 0.1831, 0.3669, 0.5022], ["O", 0.2142, 0.5269, 0.9544], ["Sr", 0.8248, 0.8475, 0.5464], ["O", 0.7369, 0.5032, 0.9502], ["O", 0.6628, 0.1233, 0.8279], ["Sr", 0.0003, 0.0296, 0.9346], ["O", 0.9625, 0.1838, 0.8112], ["Sr", 0.6707, 0.0228, 0.4504], ["O", 0.6641, 0.6603, 0.392], ["O", 0.565, 0.3251, 0.898], ["Sr", 0.0511, 0.0304, 0.7744], ["O", 0.8646, 0.717, 0.6032], ["O", 0.1954, 0.0938, 0.9001], ["O", 0.9856, 0.6747, 0.6855], ["Sr", 0.5191, 0.7095, 0.5326], ["Sr", 0.0365, 0.4215, 0.9285], ["Sr", 0.1235, 0.3073, 0.6573], ["Sr", 0.3381, 0.2369, 0.7377], ["Sr", 0.5163, 0.5081, 0.9351], ["O", 0.5288, 0.8688, 0.7799], ["Sr", 0.0194, 0.2921, 0.4432], ["Sr", 0.3822, 0.2061, 0.9169], ["O", 0.0468, 0.9195, 0.8769], ["Sr", 0.4659, 0.9896, 0.5224], ["Sr", 0.6961, 0.7477, 0.8129], ["Sr", 0.0028, 0.7143, 0.8425], ["Sr", 0.3635, 0.8019, 0.6151], ["Nb", 0.8866, 0.1141, 0.6936], ["O", 0.7639, 0.3417, 0.5449], ["O", 0.4401, 0.5402, 0.83], ["O", 0.933, 0.2221, 0.9016], ["O", 0.1112, 0.8826, 0.6281], ["Sr", 0.744, 0.2566, 0.9329], ["O", 0.163, 0.7598, 0.7514], ["O", 0.0013, 0.6101, 0.8984], ["O", 0.9405, 0.7803, 0.4886], ["Sr", 0.8084, 0.2941, 0.6059], ["O", 0.0935, 0.0899, 0.3922], ["Sr", 0.5763, 0.9015, 0.91]]}, "structure_after_r2scan": {"lattice_angstrom": [[10.9, 0.0, 0.0], [0.0, 10.9, 0.0], [0.0, 0.0, 36.969]], "sites_fractional": [["Ga", 0.9829, 0.9862, 0.3653], ["Ga", 0.2014, 0.2176, 0.3726], ["Ga", 0.9857, 0.4807, 0.3646], ["Ga", 0.2028, 0.7048, 0.3733], ["Ga", 0.5413, 0.0387, 0.3694], ["Ga", 0.7662, 0.2628, 0.3674], ["Ga", 0.5479, 0.5367, 0.374], ["Ga", 0.7659, 0.7687, 0.3657], ["P", 0.1232, 0.364, 0.3311], ["P", 0.3717, 0.1285, 0.3367], ["P", 0.1234, 0.8624, 0.3339], ["P", 0.3757, 0.6228, 0.337], ["P", 0.6295, 0.3859, 0.3338], ["P", 0.8729, 0.1244, 0.3301], ["P", 0.6272, 0.8853, 0.3317], ["P", 0.8755, 0.6258, 0.3305], ["Ga", 0.9986, 0.2471, 0.2935], ["Ga", 0.2525, 0.9969, 0.2971], ["Ga", 0.0007, 0.7482, 0.294], ["Ga", 0.2554, 0.4983, 0.2966], ["Ga", 0.4976, 0.255, 0.2972], ["Ga", 0.7501, 0.0013, 0.2934], ["Ga", 0.4949, 0.7507, 0.2969], ["Ga", 0.7499, 0.5024, 0.2942], ["P", 0.125, 0.125, 0.258], ["P", 0.375, 0.375, 0.258], ["P", 0.125, 0.625, 0.258], ["P", 0.375, 0.875, 0.258], ["P", 0.625, 0.125, 0.258], ["P", 0.875, 0.375, 0.258], ["P", 0.625, 0.625, 0.258], ["P", 0.875, 0.875, 0.258], ["Ga", 0.0, 0.0, 0.2211], ["Ga", 0.25, 0.25, 0.2211], ["Ga", 0.0, 0.5, 0.2211], ["Ga", 0.25, 0.75, 0.2211], ["Ga", 0.5, 0.0, 0.2211], ["Ga", 0.75, 0.25, 0.2211], ["Ga", 0.5, 0.5, 0.2211], ["Ga", 0.75, 0.75, 0.2211], ["P", 0.125, 0.375, 0.1843], ["P", 0.375, 0.125, 0.1843], ["P", 0.125, 0.875, 0.1843], ["P", 0.375, 0.625, 0.1843], ["P", 0.625, 0.375, 0.1843], ["P", 0.875, 0.125, 0.1843], ["P", 0.625, 0.875, 0.1843], ["P", 0.875, 0.625, 0.1843], ["Ga", 0.0, 0.25, 0.1474], ["Ga", 0.25, 0.0, 0.1474], ["Ga", 0.0, 0.75, 0.1474], ["Ga", 0.25, 0.5, 0.1474], ["Ga", 0.5, 0.25, 0.1474], ["Ga", 0.75, 0.0, 0.1474], ["Ga", 0.5, 0.75, 0.1474], ["Ga", 0.75, 0.5, 0.1474], ["P", 0.125, 0.125, 0.1106], ["P", 0.375, 0.375, 0.1106], ["P", 0.125, 0.625, 0.1106], ["P", 0.375, 0.875, 0.1106], ["P", 0.625, 0.125, 0.1106], ["P", 0.875, 0.375, 0.1106], ["P", 0.625, 0.625, 0.1106], ["P", 0.875, 0.875, 0.1106], ["Ga", 0.9934, 0.0018, 0.0745], ["Ga", 0.2509, 0.2502, 0.0751], ["Ga", 0.0051, 0.4987, 0.0733], ["Ga", 0.2564, 0.7419, 0.0733], ["Ga", 0.5007, 0.9995, 0.0728], ["Ga", 0.7514, 0.2463, 0.0733], ["Ga", 0.501, 0.5058, 0.0714], ["Ga", 0.7436, 0.7536, 0.0708], ["P", 0.1346, 0.3734, 0.0372], ["P", 0.3718, 0.127, 0.0385], ["P", 0.1315, 0.8806, 0.0416], ["P", 0.3751, 0.6255, 0.0309], ["P", 0.6342, 0.3787, 0.0366], ["P", 0.8611, 0.1103, 0.0351], ["P", 0.6114, 0.8781, 0.0307], ["P", 0.878, 0.6221, 0.0346], ["Ga", 0.0116, 0.2301, 0.0081], ["Ga", 0.2395, 0.0101, 0.0016], ["Ga", 0.002, 0.7686, 0.007], ["Ga", 0.2733, 0.4686, 0.9949], ["Ga", 0.4963, 0.255, 0.0041], ["Ga", 0.7012, 0.0242, 0.9901], ["Ga", 0.4557, 0.7902, 0.9904], ["Ga", 0.7903, 0.4624, 0.998], ["Nb", 0.3273, 0.4206, 0.8251], ["O", 0.6616, 0.7641, 0.6433], ["Sr", 0.9767, 0.3651, 0.7705], ["O", 0.4054, 0.0358, 0.8752], ["Sr", 0.1531, 0.7966, 0.519], ["O", 0.8619, 0.5914, 0.7942], ["O", 0.1964, 0.3747, 0.7955], ["O", 0.1851, 0.9851, 0.4799], ["O", 0.5738, 0.2089, 0.6144], ["O", 0.2709, 0.7494, 0.4164], ["O", 0.5123, 0.6388, 0.5961], ["Sr", 0.6568, 0.3215, 0.8401], ["O", 0.125, 0.151, 0.5976], ["Sr", 0.5843, 0.2259, 0.6807], ["O", 0.9402, 0.9461, 0.7162], ["O", 0.0324, 0.9569, 0.5549], ["O", 0.3205, 0.5805, 0.4954], ["Sr", 0.8612, 0.8306, 0.6594], ["Sr", 0.4963, 0.7472, 0.4298], ["Sr", 0.8035, 0.7254, 0.9327], ["O", 0.3998, 0.3623, 0.9755], ["Sr", 0.532, 0.2761, 0.5508], ["O", 0.4137, 0.9672, 0.6533], ["O", 0.7131, 0.6289, 0.5533], ["Sr", 0.7152, 0.0447, 0.7649], ["O", 0.2677, 0.6162, 0.6468], ["Nb", 0.6854, 0.6434, 0.6068], ["O", 0.9919, 0.8133, 0.9614], ["O", 0.5146, 0.1495, 0.7401], ["O", 0.3707, 0.1344, 0.5547], ["O", 0.2308, 0.9928, 0.8191], ["O", 0.7294, 0.7961, 0.8719], ["O", 0.8853, 0.3664, 0.39], ["O", 0.5904, 0.1498, 0.9759], ["O", 0.4527, 0.3131, 0.8137], ["O", 0.8889, 0.1763, 0.7405], ["O", 0.1179, 0.1188, 0.9833], ["O", 0.9081, 0.4523, 0.475], ["O", 0.2464, 0.2857, 0.4158], ["Sr", 0.4719, 0.2641, 0.427], ["O", 0.0729, 0.3988, 0.7122], ["O", 0.6926, 0.493, 0.6316], ["O", 0.3516, 0.3028, 0.6689], ["Sr", 0.1603, 0.7228, 0.9238], ["Sr", 0.4538, 0.0821, 0.8084], ["O", 0.0195, 0.097, 0.6629], ["O", 0.2736, 0.3842, 0.8719], ["O", 0.2936, 0.807, 0.8749], ["O", 0.9032, 0.3391, 0.9826], ["Sr", 0.7536, 0.2968, 0.4853], ["O", 0.613, 0.8927, 0.5636], ["Sr", 0.2624, 0.5124, 0.4344], ["Sr", 0.3166, 0.7811, 0.7981], ["Sr", 0.8819, 0.631, 0.4435], ["O", 0.8575, 0.8871, 0.7976], ["O", 0.9771, 0.4293, 0.6216], ["O", 0.81, 0.2615, 0.6745], ["O", 0.4774, 0.4906, 0.4168], ["Sr", 0.1464, 0.9203, 0.6922], ["O", 0.8567, 0.0208, 0.6094], ["Sr", 0.1766, 0.1364, 0.5305], ["Sr", 0.0831, 0.2571, 0.8584], ["O", 0.3543, 0.4263, 0.563], ["Sr", 0.4391, 0.9604, 0.7191], ["Sr", 0.8481, 0.032, 0.8494], ["Nb", 0.027, 0.0101, 0.603], ["Nb", 0.2417, 0.4806, 0.5291], ["O", 0.2387, 0.0602, 0.7333], ["O", 0.8732, 0.1311, 0.4626], ["O", 0.5831, 0.8352, 0.4794], ["Sr", 0.892, 0.5059, 0.5416], ["Sr", 0.2695, 0.9742, 0.4225], ["O", 0.3305, 0.8975, 0.9743], ["Sr", 0.1799, 0.5905, 0.7058], ["Sr", 0.0683, 0.6322, 0.616], ["O", 0.0881, 0.5836, 0.3933], ["O", 0.5602, 0.1861, 0.4808], ["O", 0.6464, 0.1625, 0.391], ["Sr", 0.8738, 0.4791, 0.6758], ["O", 0.1173, 0.5763, 0.5493], ["O", 0.336, 0.8154, 0.55], ["O", 0.5327, 0.7358, 0.9493], ["Sr", 0.6253, 0.9811, 0.6211], ["Sr", 0.9834, 0.9516, 0.4552], ["O", 0.4862, 0.9762, 0.4121], ["O", 0.7238, 0.0314, 0.6877], ["Sr", 0.9488, 0.7426, 0.7503], ["Nb", 0.2341, 0.9685, 0.8691], ["Sr", 0.4219, 0.4721, 0.6283], ["O", 0.7583, 0.9873, 0.9449], ["O", 0.8761, 0.8757, 0.3923], ["Sr", 0.3539, 0.1415, 0.619], ["O", 0.1771, 0.3532, 0.5014], ["O", 0.1957, 0.5298, 0.9559], ["Sr", 0.8141, 0.8374, 0.5455], ["O", 0.7408, 0.5052, 0.9528], ["O", 0.6647, 0.116, 0.8257], ["Sr", 0.9977, 0.0345, 0.9327], ["O", 0.9652, 0.1823, 0.8129], ["Sr", 0.6701, 0.0187, 0.4508], ["O", 0.6642, 0.6592, 0.3922], ["O", 0.5739, 0.3381, 0.8988], ["Sr", 0.0549, 0.031, 0.7735], ["O", 0.8601, 0.7071, 0.6029], ["O", 0.1866, 0.1106, 0.898], ["O", 0.9819, 0.6703, 0.6863], ["Sr", 0.5134, 0.6931, 0.5325], ["Sr", 0.0092, 0.4352, 0.9313], ["Sr", 0.1159, 0.3, 0.654], ["Sr", 0.3077, 0.2594, 0.733], ["Sr", 0.5234, 0.5137, 0.937], ["O", 0.5155, 0.8775, 0.7802], ["Sr", 0.0207, 0.286, 0.4445], ["Sr", 0.3796, 0.2261, 0.9115], ["O", 0.0604, 0.9091, 0.8782], ["Sr", 0.4637, 0.9734, 0.5233], ["Sr", 0.6772, 0.7519, 0.8089], ["Sr", 0.939, 0.7212, 0.8466], ["Sr", 0.3625, 0.7922, 0.6142], ["Nb", 0.8782, 0.1111, 0.6942], ["O", 0.7569, 0.3298, 0.5463], ["O", 0.383, 0.5779, 0.8175], ["O", 0.9203, 0.2291, 0.901], ["O", 0.0958, 0.8753, 0.6272], ["Sr", 0.7383, 0.2572, 0.9354], ["O", 0.1716, 0.7669, 0.7484], ["O", 0.977, 0.6202, 0.9016], ["O", 0.9364, 0.7729, 0.4883], ["Sr", 0.7975, 0.281, 0.6072], ["O", 0.0933, 0.089, 0.3922], ["Sr", 0.5534, 0.897, 0.9037]]}, "definitions": "The barrier for holes is the channel's valence edge less the insulator's, and that for electrons is the insulator's conduction edge less the channel's. By our own rule, the glass's valence edge passes over one filled level for every 20 anions, which in oxides usually puts it 0.2 to 0.7 eV under the highest, and with nitrogen can put it further. Its conduction edge passes over up to as many empty levels that are spread over fewer than ten atoms.", "run_times": ["r²SCAN and HSE06 on the channel's crystal in our DFT code (8 atoms): 15 s on 16 vCPUs (AMD EPYC).", "melt, quench and vibrations of the glass with PET-MAD, 6 runs (94 atoms): 1,739 to 2,631 s each on 4 vCPUs (AMD EPYC).", "r²SCAN relaxation of the glass in our DFT code, 6 runs (94 atoms): 145 to 549 s each on 16 vCPUs (AMD EPYC, Intel Xeon).", "levels of the glass in our DFT code, once with HSE06 and twice with dielectric-dependent PBE0, 6 runs (94 atoms): 224 to 423 s each on 16 vCPUs (AMD EPYC, Intel Xeon).", "melt and quench of the insulator on the channel with PET-MAD, 10 runs (219 atoms): 458 to 4,685 s each on 16 vCPUs (AMD EPYC, Intel Xeon).", "r²SCAN relaxation of the stack in our DFT code, 10 runs (219 atoms): 253 to 476 s each on 16 vCPUs (AMD EPYC, Intel Xeon)."]}